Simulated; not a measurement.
{"formula": "MoIrP", "space_group": "Pnma", "property": "optical response and colour of a metal", "method": {"name": "r²SCAN", "program": "dft", "known_error": "In our tests on 21 metals, its reflectance near 633 nm missed the measured one by 4 percentage points in the median, but by 19 to 28 in copper, TiN and AuAl₂, and in an earlier test by 38 in VN."}, "notes": ["The spectrum is that of independent particles, without local fields or spin–orbit coupling. The free electrons' damping isn't calculated, but taken as 0.1 eV. The transitions between bands are smeared by 0.1 eV, and their lifetimes, which would smooth peaks and dips, are left out.", "A reflectance is a flat surface's at normal incidence, and the colour is that of its mirror reflection in daylight. They and ε are means over polarisations. The film is free-standing and has that mean ε, and the sunlight is AM1.5G. The sphere is far smaller than the wavelength, and a value for a range is a mean over photon energy."], "caution": "Some of these results are doubtful; see the notes after them.", "values": {"unscreened_plasma_energy_of_free_electrons_eV": null, "polarisation_of_plasmon_and_onset": "none, as they are those of the mean ε", "lowest_plasmon_eV": null, "interband_onset_eV": null, "reflectance_percent": {"450 nm": 50, "550 nm": 55, "633 nm": 56, "650 nm": 57}, "permittivity_at_633_nm": {"ε1": 12, "ε2": 30}, "interband_ε2": {"0.5 eV": 12, "0.75 eV": 16, "1 eV": 24, "1.25 eV": 29, "1.5 eV": 36, "2 eV": 29, "3 eV": 20, "5 eV": 13}, "colour_CIELAB": {"L*": 79, "a*": -2, "b*": 4, "C*": 5}, "sunlight_absorbed_by_an_opaque_piece_percent": 44, "daylight_through_a_10_nm_film_percent": 15, "width_of_hyperbolic_range_eV": 0.0, "absorption_of_a_small_sphere_in_water_um2_per_um3": {"400 to 700 nm": 9.1, "700 to 1350 nm": 2.1}, "mean_interband_ε2_from_800_to_2500_nm": 24}, "structure": {"cell": {"a": 6.009, "b": 3.973, "c": 6.96}, "sites": [["Mo", "4c", 0.0356, 0.25, 0.1587], ["Ir", "4c", 0.1352, 0.25, 0.5755], ["P", "4c", 0.2502, 0.25, 0.8853]], "relaxed_in": "r²SCAN", "starting_structure": "a calculated one from the Alexandria database"}, "ground_state": {"method": "r²SCAN", "program": "dft", "energy_above_hull_meV_per_atom": 47, "magnetic_order": "none"}, "notes_on_the_results": {"notes": ["In this method it is a semimetal, whose few free carriers depend on how the Fermi level is smeared. Their plasma energy comes out about 1.4 eV (1.1 along a, 1.7 along b and 1.2 along c), which is too rough to count as a value, and the plasmon gets none either.", "Up to 8 eV, the mean ε₂ of the transitions between bands has a local peak of 36 at 1.5 eV. It is already over 1 at 0.3 eV, the lowest energy that is looked at, so no onset is given.", "At 633 nm, depending on the polarisation, it reflects 53% along a, 55% along b and 60% along c, a contrast of 7 points.", "The absorption of a small sphere of it in water has no strong, clear peak between 0.5 and 5 eV, but rises to 38 μm² per μm³ by 5 eV. The sphere's plasmon needs ε₁ near −3.5 and a small ε₂.", "From 4.11 eV to 6.88 eV, ε₁ is negative for one polarisation and positive for another, and that is the widest of several such stretches. But to count as hyperbolic it has to be larger in size than ε₂ in both, and no such range is 0.05 eV wide. Within that stretch it comes nearest at 5.37 eV, where ε is 0.66 + 13i along a, 2.9 + 12i along b and −3.3 + 13i along c.", "The remaining notes are on the crystal's structure and ground state.", "The ground state's bands, in r²SCAN, touch or overlap only slightly, and that functional can close a real gap."]}, "run_times": {"this_property": ["r²SCAN single point with independent-particle optics (12 atoms, 360 k-points, 180-point k-mesh for the optics, 164 bands, k·p interpolation between the k-points): 2.1 min on 4 vCPUs (AMD EPYC)."]}}